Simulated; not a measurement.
{"step": "Ta(NH3)I* → Ta(NH2)I* + H*", "face": "ε-TaN(10-11)", "about": "Part of a network of reactions for the thermal atomic layer deposition of TaN on itself. The slab was cut from the crystal at rev-vdW-DF2's lattice (a = 5.210, c = 2.913 Å), and is 9.2 Å thick, with its lowest 58% of atoms held and N outermost. In rev-vdW-DF2 it had the lowest surface energy of 12 endings with the film's own formula, of 4 low-index faces that aren't polar, each in its smallest cell. In rev-vdW-DF2's tests of this slab with Cl, CO and an adatom, a finer k-mesh than the energies' moved an energy of adsorption by up to 0.02 eV (0.7%), a wider cell (where the site was the same) by 0.006 eV (0.3%), and more held layers by 0.03 eV (1.1%), where the percentages are of those energies' mean size. Vibrations are taken on a rigid slab, so by the reduced mass the stretch of a bond to one of its N, other than H's, can be a quarter or more too low. The film is taken to be this form of the crystal, though it may grow in another, or be amorphous.", "method": "Plane-wave PAW DFT in our DFT code. rev-vdW-DF2 made the structures and vibrations, from starts that learned potentials proposed, and r²SCAN+rVV10, optB88-vdW and RPBE are single points on those structures. optB88-vdW is close kin to rev-vdW-DF2, so their agreement shows little, and RPBE has no dispersion, so it binds large fragments too weakly. A star marks what is adsorbed. Each fragment is alone in its cell on a clean face, where a film that grows is crowded and rough. Energies are electronic, with no zero-point energy unless they say so. The slab is Ta48N48, with its lowest 56 atoms held, in a cell of 1.12 nm² by 25 Å, with a dipole correction. Its k-mesh is 2×2 shifted for structures and 3×3 shifted for energies, which are extrapolated from a Gaussian smearing of 0.2 eV. Each energy had a search for lower electronic states. rev-vdW-DF2's also tested for a magnet, and the other methods have spin only where it found one. Wavenumbers are with the slab held still, so by the reduced mass the stretch of a bond to one of its atoms is too low, by up to about half where that atom is much the lighter. Reactants and products are each at their lowest found, and apart, from runs that aren't among those timed here. Atoms count as bonded within 1.22 times the sum of their covalent radii plus 0.1 Å, and hollows of different stacking aren't told apart.", "search": "The learned potential PET-MAD began 18 scans and 40 guesses with the bonds half made, and refined the lowest, which it also tried at 24 other places. Another learned potential climbed from 32 copies of the lowest tops. DFT tried 4 of the lowest paths, and a lower one may exist. Moves between sites and conformers are taken to be faster than the step. One calculator jumped between all these structures, which is the likely cause of any warning on its trajectory's energy.", "known_errors": ["Against 15 barriers of small molecules on Ru, Rh, Ir and NiAl, derived from measurements (three are those of functionals that match molecular beams, one of them RPBE), the mean absolute error was 0.41 eV (46% of the mean size) in rev-vdW-DF2, 0.50 (55%) in r²SCAN+rVV10, 0.35 (39%) in optB88-vdW and 0.16 (18%) in RPBE. On average rev-vdW-DF2 put the 7 from the gas 0.56 eV (77%) too low, the 5 splittings on the surface 0.29 eV (31%) too low and the 3 recombinations 0.28 eV (22%) too high. In rev-vdW-DF2, 29 differences between them of over 0.2 eV (0.87 on average) were 58% off, and 86% had the right sign. So rev-vdW-DF2 missed our pass mark (0.2 eV and 25%, with differences under 50% off and 85% right in sign). RPBE met it. Trends between faces are barely tested. No measured case had a halogen, a precursor or a large ligand, or was on Mo or a silicide.", "In all 26 whole reactions that were checked against tabulated enthalpies (of metal halides, carbonyls and RuO₄), all four methods put the way from the gaseous precursor to the film too far uphill, by a mean 1.6 to 1.9 eV a molecule (47% to 57% of the mean size). Their spread doesn't show this error, and how it's shared among the steps is unknown.", "A random 162 steps were searched again on PET-MAD alone, about three times as hard and from another seed. In rev-vdW-DF2 its top was over 0.1 eV lower (about 14% of a typical barrier) in 24, and that much higher in 11. Only 10 of the lower ones were converged saddles that lead to the products, and those were at most 0.5 eV lower.", "As a test of the program alone, VASP made r²SCAN+rVV10 single points on the same structures for 1099 steps of smaller fragments without spin. Its barriers differed from our DFT code's by a mean 0.004 eV (0.6% of their mean size), and by at most 0.03."], "outcome": "The top is a saddle that was converged on DFT's forces, with a negative curvature along its mode. DFT relaxations from its two sides gave the structures before and after it. Those could stop at 0.05 eV/Å, so either may be a shelf and no true minimum.", "top_above_the_reactants_eV": {"rev-vdW-DF2": 0.58, "r²SCAN+rVV10": 0.62, "optB88-vdW": 0.66, "RPBE": 0.75, "range": "0.17 eV, 26% of their mean size (0.08 eV without RPBE)"}, "reaction_energy_eV": {"rev-vdW-DF2": -1.44, "r²SCAN+rVV10": -1.57, "optB88-vdW": -1.47, "RPBE": -1.39, "range": "0.18 eV, 12% of their mean size (0.13 eV without RPBE)", "signs": "agree"}, "rates": {"about": "By transition-state theory, at kT/h over the highest in free energy of the top and the two sides, with no tunnelling, diffusion or count of equivalent paths. Where two fragments meet, a constant is per site, and is to be multiplied by both coverages. The adsorbate's atoms vibrate harmonically on a rigid slab, with imaginary modes and those under 50 cm⁻¹ raised to that, which understates the entropy of what is loosely bound.", "°C": [200, 300, 400], "forward": {"rev-vdW-DF2_zero_point_change_to_the_top_eV": -0.18, "rev-vdW-DF2_prefactor_over_the_top_at_300_°C_per_s": "1.4e+12", "log10_rate_constant_per_s": {"rev-vdW-DF2": [7.9, 8.7, 9.2], "r²SCAN+rVV10": [7.5, 8.4, 9.0], "optB88-vdW": [7.1, 8.0, 8.7], "RPBE": [6.1, 7.2, 8.0], "range": [1.8, 1.5, 1.2], "range_without_RPBE": [0.8, 0.7, 0.5]}}, "backward": {"rev-vdW-DF2_zero_point_change_to_the_top_eV": -0.08, "rev-vdW-DF2_prefactor_over_the_top_at_300_°C_per_s": "3.3e+13", "log10_rate_constant_per_s": {"rev-vdW-DF2": [-7.3, -3.5, -0.9], "r²SCAN+rVV10": [-9.1, -5.0, -2.2], "optB88-vdW": [-8.4, -4.5, -1.7], "RPBE": [-8.5, -4.6, -1.8], "range": [1.8, 1.5, 1.3], "range_without_RPBE": [1.8, 1.5, 1.3]}}}, "in_rev-vdW-DF2": {"apart": {"Ta(NH3)I*": "Ta to 2 N and 4 Ta; I to 1 Ta", "Ta(NH2)I*": "Ta to 2 N and 4 Ta; N to 1 Ta", "H*": "H to 2 Ta"}, "along_the_path": {"before": {"eV_against_the_top_on_the_structures_mesh": -0.45, "parting_N3–H6_Å": 1.03, "bonded": "Ta to 2 N and 4 Ta; I to 2 Ta"}, "top": {"eV_against_the_top_on_the_structures_mesh": 0.0, "parting_N3–H6_Å": 1.33, "bonded": "Ta to 2 N and 4 Ta; I to 2 Ta"}, "after": {"eV_against_the_top_on_the_structures_mesh": -1.41, "parting_N3–H6_Å": 2.68, "bonded": "Ta to 2 N and 4 Ta; I to 2 Ta; H to 1 Ta"}}, "at_the_top": {"bonds_to_the_slab_Å": {"Ta1–N(s)": [2.05, 2.09], "Ta1–Ta(s)": [2.77, 2.91, 3.08, 3.28], "I2–Ta(s)": [2.97, 3.17]}, "own_bonds_Å": {"Ta1–I2": 2.9, "Ta1–N3": 2.13, "N3–H4": 1.02, "N3–H5": 1.02, "Ta1–H6": 2.0, "N3–H6": 1.33}, "bader_charge_e": 0.49, "bader_charges_e": {"Ta1": 1.38, "I2": -0.52, "N3": -1.15, "H4": 0.38, "H5": 0.38, "H6": 0.02}, "work_function_eV": {"clean": 4.28, "with_it": 3.59}, "d_band_centre_of_the_bonded_atoms_when_clean_eV": 0.95, "largest_move_of_a_slab_atom_Å": 0.2, "wavenumbers_cm-1": "1235i 46 55 85 103 124 149 175 194 306 503 533 718 1074 1439 1529 3393 3484", "structure_Å": "Ta1 0.00 0.00 0.96; I2 1.99 -1.95 1.75; N3 -0.12 1.31 2.64; H4 -0.90 1.91 2.87; H5 0.63 1.43 3.32; H6 0.30 1.90 1.52; Ta(s) -1.60 -0.04 -1.30; Ta(s) 0.36 -2.72 -0.85; Ta(s) 0.36 2.51 -0.79; N(s) 0.45 0.48 -0.98; Ta(s) 2.51 -0.09 -0.50; N(s) -1.11 -1.58 0.16"}}, "run_times": ["a search for a fragment's poses with the learned potential PET-MAD (102 atoms): 1,289 s on 16 vCPUs (Intel Xeon).", "a search for a step's saddles with the learned potential PET-MAD (102 atoms): 872 s on 16 vCPUs (Intel Xeon).", "rev-vdW-DF2 search for a saddle and its ends in our DFT code, with the learned potential PET-MAD choosing the steps, 2 runs (102 atoms): 767 to 1,425 s each on 16 vCPUs (AMD EPYC).", "rev-vdW-DF2 relaxation of a slab in our DFT code (96 atoms): 72 s on 16 vCPUs (AMD EPYC).", "rev-vdW-DF2 single point on a slab in our DFT code, with a search for lower electronic states, 3 runs (96 to 102 atoms): 51 to 1,110 s each on 16 vCPUs (Intel Xeon).", "r²SCAN+rVV10 single point on a slab in our DFT code, with a search for lower electronic states, 2 runs (96 to 102 atoms): 514 to 688 s each on 16 vCPUs (Intel Xeon).", "optB88-vdW single point on a slab in our DFT code, with a search for lower electronic states, 2 runs (96 to 102 atoms): 78 to 186 s each on 16 vCPUs (AMD EPYC, Intel Xeon).", "RPBE single point on a slab in our DFT code, with a search for lower electronic states, 2 runs (96 to 102 atoms): 153 to 174 s each on 16 vCPUs (Intel Xeon).", "searches for saddles and their ends with a learned potential, and not DFT (102 atoms): 21 s on one shared H100.", "rev-vdW-DF2 force constants of an adsorbate by finite differences in our DFT code (102 atoms): 1,086 s on 16 vCPUs (Intel Xeon)."]}